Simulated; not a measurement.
{"formula": "BaPdSi2", "space_group": "Pmmn", "property": "surface energy and work function", "of": {"face": "(0 1 1)", "termination": "Ba, with Si at 0.27 Å beneath it as cut"}, "method": {"name": "r²SCAN on a slab", "program": "dft", "known_error": "In our r²SCAN tests, work functions were 0.2 eV too low on average and up to 0.7 (37 faces of 16 crystals), and five elements' mean surface energies within 21% of measurement; compounds' are untested."}, "notes": ["The surface stress is rough: in our test on one face of a metal, it went from 0.8 to 1.9 N/m with the mesh and the thickness.", "The cut breaks 20.4 Ba–Si (3.35 to 3.57 Å), 15.3 Ba–Pd (3.66 to 3.88 Å), 5.1 Ba–Ba (4.26 Å) and 5.1 Pd–Si (2.48 Å) bonds per nm², for the two new faces together.", "The slab is bare and stoichiometric. A learned potential (PET-OMat) chose its cut and starting positions, from which r²SCAN relaxed it. A reconstruction may have been missed, and no other thickness was tried."], "values": {"surface_energy_J_per_m2": 1.04, "work_function_eV": 2.78, "tensile_surface_stress_averaged_over_directions_N_per_m": 1.1, "outer_atoms_move_out_from_slab_middle_A": {"Ba": -0.11}}, "structure": {"origin_choice": 2, "cell": {"a": 4.19, "b": 6.725, "c": 6.485}, "sites": [["Ba", "2a", 0.25, 0.25, 0.1198], ["Pd", "2b", 0.25, 0.75, 0.4182], ["Si", "4e", 0.25, 0.0557, 0.6316]], "relaxed_in": "r²SCAN", "starting_structure": "a calculated one from the Open Quantum Materials Database", "slab": {"atoms": 24, "thickness_A": 14.0, "surface_cell": {"a": 4.19, "b": 9.34, "gamma": 90.0}}}, "ground_state": {"method": "r²SCAN", "program": "dft", "energy_above_hull_meV_per_atom": 20, "magnetic_order": "none"}, "run_times": {"this_property": ["The learned potential PET-OMat, first guess at the structure, which DFT may not use (8 atoms): 8 s on 4 vCPUs (Intel Xeon).", "The learned potential PET-OMat, screening and relaxations of candidate slabs, 3 runs (at most 112 atoms): from 43 s (1 face) to 3.3 min (12 faces) on 16 vCPUs, summing to 4.9 min.", "r²SCAN relaxation in a fixed cell, 3 runs (cell with vacuum): from 9 s (16 atoms, 54 k-points, 6 steps) to 22 s (16 atoms, 54 k-points, 4 steps) on 16 vCPUs, summing to 48 s.", "r²SCAN single point, 6 runs: from 7 s (8 atoms, 1,170 k-points) to 25 s (24 atoms, 78 k-points, cell with vacuum) on 16 vCPUs (AMD EPYC), summing to 70 s.", "Together these used 1.8 vCPU-hours.", "These runs were for 3 cuts of its faces together."]}}